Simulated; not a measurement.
{"formula": "RbC6O2Br4", "space_group": "P2_12_12_1", "property": "Bader charges", "method": {"name": "r²SCAN, with Bader's analysis of the density", "program": "our DFT code", "known_error": "In our tests on over 100 crystals, our DFT code's and VASP's mean charges of an element differed by 0.01 e in the median, and by about 0.3 e at most, in perchlorates, where our DFT code's match a calculation with all the electrons."}, "notes": ["Sites are numbered by element in the order of the structure's list, and are given only where an element's atoms differ by 0.05 e or more.", "A Bader charge is not an oxidation state: in a salt it's usually smaller, and in an alloy it also counts how the atoms share the space.", "Our own script averages the atoms' charges, and gives any maximum of the density on a bond between two like atoms of a non-metal or metalloid to those atoms.", "The remaining notes are on the crystal's structure and ground state.", "r²SCAN can choose the wrong magnetic order, or give one to a crystal that really has none."], "caution": "The crystal's structure or ground state is in some doubt; see the notes after the results.", "values": {"mean_charges_e": {"Rb": 0.9, "C": 0.28, "O": -1.22, "Br": -0.04}, "charges_of_unlike_sites_e": {"C1": -0.07, "C2": -0.08, "C3": -0.06, "C4": -0.07, "C5": 0.99, "C6": 0.99}, "mean_basin_volumes_Å3": {"Rb": 28.1, "C": 9.2, "O": 17.6, "Br": 36.1}}, "structure": {"cell": {"a": 4.439, "b": 13.962, "c": 17.449}, "sites": [["Rb", "4a", 0.2394, 0.0916, 0.3631], ["C", "4a", 0.0938, 0.5467, 0.8321], ["C", "4a", 0.096, 0.5769, 0.9065], ["C", "4a", 0.0899, 0.5596, 0.4421], ["C", "4a", 0.0965, 0.5909, 0.3679], ["C", "4a", 0.2464, 0.4602, 0.8075], ["C", "4a", 0.2434, 0.4731, 0.4667], ["O", "4a", 0.2426, 0.4321, 0.7393], ["O", "4a", 0.2372, 0.4436, 0.5345], ["Br", "4a", 0.1022, 0.2038, 0.1634], ["Br", "4a", 0.1051, 0.1168, 0.7452], ["Br", "4a", 0.1176, 0.1269, 0.9806], ["Br", "4a", 0.1129, 0.1877, 0.5614]], "relaxed_in": "r²SCAN", "starting_structure": "a measured one from the Crystallography Open Database"}, "ground_state": {"method": "r²SCAN", "program": "our DFT code", "energy_above_hull_meV_per_atom": 343, "magnetic_order": "ferromagnetic", "kind_of_order_is_decided_in_this_method": false}, "notes_on_the_results": {"notes": ["The basins leave out 3% of the cell, where the density is under 0.001 electrons per bohr³.", "The remaining notes are on the crystal's structure and ground state.", "The magnetic order is undecided, since a rougher run with opposed spins, which are slight within the atomic spheres, ended near or below parallel spins and wasn't followed up.", "Where a spin is spread over several atoms, as here, the gap in r²SCAN was typically about half of HSE06's in our tests."]}, "run_times": {"this_property": ["Our DFT code, r²SCAN single point with Bader charges (52 atoms, 60 k-points, spin-polarised): 3.1 min on 16 vCPUs (AMD EPYC)."]}}